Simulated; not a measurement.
{"formula": "Sr2Mn(BO3)2", "space_group": "R-3m", "property": "altermagnetism and spin splitting", "method": {"name": "r²SCAN+U (U = 1.7 eV on Mn)", "program": "dft", "known_error": "Its classing of a given order agreed with a second analysis for all 137 antiferromagnets in our tests, so it is as sure as the calculated order and structure."}, "notes": ["These values belong to the calculated collinear order, which may well not be the real one, and another order would have others.", "The remaining notes are on the crystal's structure and ground state.", "In our tests on oxides of divalent Mn or Ni, the gap in r²SCAN with a U was mostly too narrow, by up to 1.8 eV.", "r²SCAN+U can choose the wrong magnetic order, or give one to a crystal that really has none."], "caution": "The crystal's structure or ground state is in some doubt; see the notes after the results.", "structure": {"cell": {"a": 5.233, "c": 16.547}, "sites": [["Sr", "6c", 0, 0, 0.2174], ["Mn", "3a", 0, 0, 0], ["B", "6c", 0, 0, 0.4179], ["O", "18h", 0.1521, 0.8479, 0.5816]], "relaxed_in": "r²SCAN+U (U = 1.7 eV on Mn)", "starting_structure": "a calculated one from the Open Quantum Materials Database"}, "values": {"is_altermagnet": false, "largest_spin_moment_within_a_sphere_μB": 4.25}, "ground_state": {"method": "r²SCAN+U", "program": "dft", "energy_above_hull_meV_per_atom": 24, "magnetic_order": "antiferromagnetic"}, "notes_on_the_results": {"notes": ["In the calculated order, spins are opposed in 2/3 of the Mn–Mn pairs at 5.23 Å and in 2/3 at 6.29 Å. The real crystal's pattern can be another.", "It isn't an altermagnet, since a translation takes one spin's atoms to the other's, which makes the two spins' bands the same at every k-point. None of the orders that were searched is one.", "The remaining notes are on the crystal's structure and ground state.", "The crystal lies 24 meV per atom above another structure of this formula, one from OQMD in space group C2/m."]}}